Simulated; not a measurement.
{"formula": "Hf2ZrIrAu2Al3", "space_group": "Amm2", "property": "Mössbauer parameters", "of": {"nucleus": "193Ir"}, "method": {"name": "r²SCAN", "program": "dft", "known_error": "These runs use's own PAW data, which differ from the ground state's."}, "notes": ["Spin–orbit coupling is left out, which can move the gradients at and beside Hf, Ir and Au. In our tests it moved some heavy elements' by next to nothing, and Bi's in Bi₂Se₃ by over half."], "structure": {"cell": {"a": 4.111, "b": 11.684, "c": 6.7}, "sites": [["Hf", "4d", 0, 0.2039, 0], ["Zr", "2a", 0, 0, 0.3853], ["Ir", "2a", 0, 0, 0.8], ["Au", "4e", 0.5, 0.1686, 0.2952], ["Al", "2b", 0.5, 0, 0.0374], ["Al", "4e", 0.5, 0.1196, 0.6753]], "relaxed_in": "r²SCAN", "starting_structure": "a calculated one from the Open Quantum Materials Database"}, "values": {"sites": {"Ir": {"isomer_shift_mm_per_s": 1.38, "quadrupole_splitting_mm_per_s": -2.08, "Vzz_1e21_V_per_m2": -13.5, "asymmetry": 0.06, "Vzz_axis": "along a"}}}, "ground_state": {"method": "r²SCAN", "program": "dft", "energy_above_hull_meV_per_atom": 0, "magnetic_order": "none"}, "notes_on_the_results": {"notes": ["The parameters are for atoms at rest. Velocities are for the γ ray of 73 keV. The splitting has the sign of eQVzz, for the ground level's tabulated quadrupole moment Q of +751 mb (Stone, IAEA, INDC(NDS)-0833, 2021).", "By Löwdin's projections in the DFT code, Ir's d orbitals hold 8.07 electrons, and dxy + dx²−y² − (dxz + dyz)/2 − dz² is −0.05, with z along the axis of Vzz. These counts move charge from anions to cations, so they compare only between sites with like neighbours, and to about 0.03 electron. A positive imbalance makes Vzz more positive, but uneven p orbitals, which aren't counted, often outweigh it.", "The isomer shift is against Ir metal, from the density at the nucleus by a straight line that is fitted to the measured shifts of 7 sites. So few sites make the known error itself unsure, and five of them are complex ions, which we calculated in salts of our own choice."]}, "run_times": {"this_property": ["r²SCAN single point with electric field gradients (9 atoms, 2,448 k-points): 2.4 min on 4 vCPUs (Intel Xeon).", "r²SCAN single point with electric field gradients on a coarser k-mesh as a check (9 atoms, 1,152 k-points): 2.4 min on 4 vCPUs (Intel Xeon).", "r²SCAN single point (9 atoms, 540 k-points): 47 s on 4 vCPUs (AMD EPYC).", "Together these used 22 vCPU-minutes."]}}